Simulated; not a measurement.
{"formula": "BaPd4Bi2", "space_group": "I4/mcm", "property": "relaxed structure and formation energy", "method": {"name": "r²SCAN", "program": "dft", "known_error": "On compounds other than oxides and halides in our tests, it missed measured formation enthalpies by 0.06 eV per atom and volumes by 1.6% on average. Its competing phases and elements may have used any of our builds. Put on one zero, their energies agreed within 0.13 meV per atom in nine of ten, but about one magnetic run in fifty ended in another state."}, "notes": ["A learned potential took the relaxation's first steps, and DFT finished it. No distortion of lower symmetry was looked for, except any that an order of spins or orbitals brings, so the crystal may be unstable against one.", "The values with spin–orbit coupling rest on a further run, with no atom moved. All the others leave it out. In our tests on four compounds of Pb, formation energies lay 0.12 eV per atom below measured enthalpies on average without the coupling, and 0.03 below with it.", "The hull is built from a list of measured and predicted phases of these elements, in the same method. Most of those were relaxed by a learned potential and then loosely by DFT, which in a few left the potential's cell as it was.", "In our tests the cohesive energies of 22 transition metals missed by 0.4 eV per atom on average, and a compound carries its elements' errors in proportion.", "Without spin–orbit coupling, which lowers free atoms of Tl, Pb, Bi and Po, the cohesive energy is too high.", "The states at the Fermi level are averaged over about 0.1 eV.", "The formation energy is relative to bcc Ba, fcc Pd (ferromagnetic in r²SCAN, unlike the real metal; the moments lower that metal by about 10 meV per Pd atom) and rhombohedral Bi.", "Our list of phases has no other structure of this formula, so none was compared."], "structure": {"cell": {"a": 8.557, "c": 8.573}, "sites": [["Ba", "4a", 0, 0, 0.25], ["Pd", "16l", 0.1442, 0.6442, 0.1652], ["Bi", "8h", 0.3473, 0.8473, 0]], "relaxed_in": "r²SCAN", "before_relaxation": {"source": "a calculated one from the Alexandria database", "space_group": "I4/mcm", "cell": {"a": 8.636, "c": 8.698}, "sites": [["Ba", "4a", 0, 0, 0.25], ["Pd", "16l", 0.1441, 0.6441, 0.1645], ["Bi", "8h", 0.3477, 0.8477, 0]]}}, "values": {"formation_energy_eV_per_atom": -0.512, "energy_above_hull_meV_per_atom": 13, "cohesive_energy_eV_per_atom": 3.8, "band_gap_eV": 0.0, "states_at_fermi_level_per_eV_per_atom": 0.56, "unenhanced_sommerfeld_coefficient_mJ_per_K2_per_mol_of_atoms": 1.32, "density_g_per_cm3": 10.38, "volume_Å3_per_atom": 22.42, "magnetic_order": "none", "formation_energy_with_spin_orbit_eV_per_atom": -0.468, "band_gap_with_spin_orbit_eV": 0.0, "states_at_fermi_level_with_spin_orbit_per_eV_per_atom": 0.56, "dimensions_of_bonding": 3, "is_polar": false, "nearest_neighbours_Å": {"Pd–Pd": 2.83, "Pd–Bi": 2.84, "Ba–Pd": 3.36}, "neighbours": {"Ba": "8 Pd at 3.36 Å, 8 Bi at 3.89 Å and 2 Ba at 4.29 Å", "Pd": "4 Pd (1 at 2.83, 2 at 2.87 and 1 at 2.94 Å), 4 Bi (1 at 2.84, 1 at 2.87 and 2 at 2.91 Å) and 2 Ba at 3.36 Å", "Bi": "8 Pd (2 at 2.84, 2 at 2.87 and 4 at 2.91 Å), 1 Bi at 3.70 Å and 4 Ba at 3.89 Å"}, "lowest_mixture_of_other_formulas": [{"formula": "BaPd2Bi2", "space_group": "P2_1/m", "share_of_atoms": 0.476, "formation_energy_eV_per_atom": -0.698, "structure_is_from": "the Materials Project"}, {"formula": "Pd5Bi", "space_group": "C2/m", "share_of_atoms": 0.286, "formation_energy_eV_per_atom": -0.195, "structure_is_from": "Alexandria"}, {"formula": "BaPd3Bi", "space_group": "I4_1md", "share_of_atoms": 0.238, "formation_energy_eV_per_atom": -0.578, "structure_is_by_analogy": true}], "energy_above_that_mixture_meV_per_atom": 13}, "notes_on_the_results": {"notes": ["The relaxed crystal is itself among the listed phases, one from Alexandria.", "No lower state came from starting with parallel spins."]}, "run_times": {"relaxation_and_ground_state": ["The learned potential PET-MAD, first guess at the structure, which DFT may not use (14 atoms): 12 s on 4 vCPUs (AMD EPYC).", "r²SCAN single point, 5 runs (14 atoms): from 12 s (5×5×5 k-mesh, light settings) to 24 s (256 k-points) on 4 vCPUs (AMD EPYC), summing to 88 s.", "r²SCAN relaxation (14 atoms, 5×5×5 k-mesh, 5 steps): 11 s on 16 vCPUs (AMD EPYC).", "r²SCAN single point with band energies (14 atoms, 192 k-points, bands at 94 k-points): 17 s on 16 vCPUs (AMD EPYC).", "r²SCAN single point with density of states (14 atoms, 4×4×4 k-mesh, 8×8×8 k-mesh for the density of states): 15 s on 16 vCPUs (AMD EPYC).", "r²SCAN+SOC single point with density of states (14 atoms, 4×4×4 k-mesh, 8×8×8 k-mesh for the density of states): 35 s on 16 vCPUs (AMD EPYC).", "Together these used 27 vCPU-minutes."]}}